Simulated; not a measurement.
{"formula": "Ba2PtZrO6", "space_group": "Fm-3m", "property": "band gap under pressure", "method": {"name": "r²SCAN, from cells of slightly less and more volume with the shape and atoms relaxed, at 0 K", "program": "dft", "known_error": "In our tests of r²SCAN on nine mostly stiff crystals without moments, the gap's dE/d ln V was on average 1.0 eV from the measured one and its dE/dP 7 meV per GPa, though a soft crystal's error per GPa can be many times that."}, "notes": ["The slopes leave out spin–orbit coupling, which can change them.", "The remaining notes are on the crystal's structure and ground state.", "In our tests on compounds of Rh, Ir, Pd, Pt or Au with oxygen or a halogen, the gap in r²SCAN was typically 30 to 50% narrower than HSE06's, which may itself be too wide.", "With spin–orbit coupling a gap in r²SCAN is usually too narrow, so it needn't be nearer the real one than the gap without."], "structure": {"cell": {"a": 8.211}, "sites": [["Ba", "8c", 0.25, 0.25, 0.25], ["Pt", "4a", 0, 0, 0], ["Zr", "4b", 0.5, 0.5, 0.5], ["O", "24e", 0.2464, 0, 0]], "relaxed_in": "r²SCAN", "starting_structure": "a calculated one from the Alexandria database"}, "values": {"gap_slope_with_pressure_meV_per_GPa": 26.5, "gap_slope_with_log_volume_eV": -4.62, "least_direct_gap_slope_with_log_volume_eV": -4.61, "hydrostatic_bulk_modulus_GPa": 174}, "ground_state": {"method": "r²SCAN", "program": "dft", "energy_above_hull_meV_per_atom": 0, "band_gap_eV": 2.01, "band_gap_with_spin_orbit_eV": 1.89, "magnetic_order": "none"}, "notes_on_the_results": {"notes": ["With 2% less and more volume (steps of 0.02 in ln V), and the shape and atoms relaxed, the pressure changes by +3.65 and −3.32 GPa, which is a bulk modulus of 174 GPa.", "The r²SCAN gap changes by +93 meV when squeezed and by −92 meV when stretched, so dE/d ln V is −4.62 eV and dE/dP is 26.5 meV per GPa.", "The gap stays direct, so the least direct gap has nearly the same slope."]}, "run_times": {"this_property": ["r²SCAN relaxation in a fixed cell, 3 runs (10 atoms, 7×7×7 k-mesh): from 11 s (1 step) to 12 s (3 steps) on 4 vCPUs (AMD EPYC), summing to 35 s.", "r²SCAN single point with band energies, 3 runs (10 atoms, 4×4×4 k-mesh, bands at 23 k-points): 7 to 8 s each on 4 vCPUs (AMD EPYC), summing to 23 s.", "Together these used 3.9 vCPU-minutes."]}}